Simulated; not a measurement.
{"formula": "ScMg2Ag", "space_group": "F-43m", "property": "plasma frequency and Fermi velocity", "method": {"name": "r²SCAN", "program": "The DFT code and BoltzTraP2 26.3.1", "known_error": "In our tests on 28 metals, its plasma frequencies missed the measured ones by 13% in the median and were mostly too high, most of all in the magnets Fe and FeSn, at 1.7 and 2.6 times the measured."}, "notes": ["BoltzTraP2 interpolated the bands from 220 irreducible k-points. The sums over the Fermi surface are at 300 K, without spin–orbit coupling. The plasma frequency is Drude's, unscreened. All electrons are taken to have one mean free path λ, which isn't calculated. Correlations that make electrons heavier are left out."], "values": {"plasma_frequency_eV": 3.93, "rms_fermi_velocity_1e5_m_per_s": 4.78, "resistivity_times_mean_free_path_1e-16_ohm_m2": 16.5}, "structure": {"cell": {"a": 6.847}, "sites": [["Sc", "4a", 0, 0, 0], ["Mg", "4b", 0.5, 0.5, 0.5], ["Mg", "4c", 0.25, 0.25, 0.25], ["Ag", "4d", 0.75, 0.75, 0.75]], "relaxed_in": "r²SCAN", "starting_structure": "a calculated one from the Open Quantum Materials Database"}, "ground_state": {"method": "r²SCAN", "program": "dft", "energy_above_hull_meV_per_atom": 8, "magnetic_order": "none"}, "notes_on_the_results": {"notes": ["On their own k-mesh, these sums have 0.52 states per eV and atom at the Fermi level."]}, "run_times": {"this_property": ["r²SCAN single point with band energies, 5 runs (4 atoms, 8×8×8 k-mesh): from 10 s (bands at 45 k-points) to 19 s (bands at 320 k-points) on 4 vCPUs (AMD EPYC), summing to 75 s.", "BoltzTraP2, band interpolation and Boltzmann transport, 3 runs (4 atoms, 4 bands): from 7 s (45 irreducible k-points) to 7 s (220 irreducible k-points) on 4 vCPUs (Intel Xeon), summing to 21 s.", "Together these used 6.4 vCPU-minutes."]}}